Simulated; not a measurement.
{"formula": "Sr3HoRhO6", "space_group": "R-3c", "property": "infrared spectrum", "method": {"name": "r²SCAN, from the harmonic vibrations at Γ and the Born charges", "program": "our DFT code", "known_error": "In our tests of r²SCAN on 200 measured infrared and Raman lines of 41 crystals, half of the frequencies were within 1.6% and nine in ten within 7%, soft ones worst, but no intensity was compared with a measurement; none of those tests used our PAW files with 4f in the core."}, "notes": ["By symmetry, the optical modes are 4A1g + 10Eg, seen in Raman spectra alone; 6A2u + 11Eu, seen in infrared spectra alone; and 5A1u + 6A2g, seen in neither.", "Only a few kinds of bond are examined in naming a mode's motion, so it may also stretch others.", "The lines are at their harmonic, transverse frequencies. Stability away from Γ wasn't calculated. Intensities are areas, averaged over directions and for a mole of the formula as it's written. A relative one has the largest as 100, and is null where symmetry forbids the line. Brackets give the direction of the field that is absorbed. Only the main shares of the kinetic energy are given.", "The remaining notes are on the crystal's structure and ground state.", "Ho is calculated as trivalent, with its 4f electrons held in the core, so their moment and levels are left out. Its PAW file is pslibrary's, regenerated with an added f projector that was set by agreement with VASP.", "The gap in r²SCAN is usually too narrow, but the 4f levels that are left out, above all Pr's and Tb's, can really lie inside a wide gap, and make the real one narrower still."], "caution": "Some of these results are doubtful; see the notes after them.", "values": {"infrared_active_lines": 17, "strongest_line_cm-1": 400, "its_intensity_km_per_mol": 1356, "total_intensity_km_per_mol": 6413, "highest_polar_longitudinal_frequency_cm-1": 602, "lines": [{"frequency_cm-1": 96, "symmetry": "Eg", "relative_intensity": null, "raman_active": true, "kinetic_energy": "Ho 63%, Sr 28%"}, {"frequency_cm-1": 112, "symmetry": "A2g", "relative_intensity": null, "raman_active": false, "kinetic_energy": "Sr 76%, Ho 23%"}, {"frequency_cm-1": 113, "symmetry": "A2u (∥ c)", "relative_intensity": 0, "raman_active": false, "kinetic_energy": "Sr 77%, Ho 21%"}, {"frequency_cm-1": 119, "symmetry": "Eg", "relative_intensity": null, "raman_active": true, "kinetic_energy": "Sr 90%"}, {"frequency_cm-1": 122, "symmetry": "A1g", "relative_intensity": null, "raman_active": true, "kinetic_energy": "Sr 99%"}, {"frequency_cm-1": 125, "symmetry": "Eu (⊥ c)", "relative_intensity": 0, "raman_active": false, "kinetic_energy": "Sr 96%"}, {"frequency_cm-1": 132, "symmetry": "A2u (∥ c)", "relative_intensity": 3, "raman_active": false, "kinetic_energy": "Sr 75%"}, {"frequency_cm-1": 142, "symmetry": "A2g", "relative_intensity": null, "raman_active": false, "kinetic_energy": "Sr 71%, Ho 25%"}, {"frequency_cm-1": 145, "symmetry": "Eu (⊥ c)", "relative_intensity": 0, "raman_active": false, "kinetic_energy": "Rh 44%, Sr 30%, O 19%"}, {"frequency_cm-1": 154, "symmetry": "Eg", "relative_intensity": null, "raman_active": true, "kinetic_energy": "Sr 94%"}, {"frequency_cm-1": 161, "symmetry": "Eu (⊥ c)", "relative_intensity": 6, "raman_active": false, "kinetic_energy": "Ho 42%, Sr 31%, Rh 17%"}, {"frequency_cm-1": 169, "symmetry": "Eu (⊥ c)", "relative_intensity": 57, "raman_active": false, "kinetic_energy": "Sr 45%, Rh 37%, O 18%"}, {"frequency_cm-1": 170, "symmetry": "A1u", "relative_intensity": null, "raman_active": false, "kinetic_energy": "Sr 96%"}, {"frequency_cm-1": 186, "symmetry": "A2g", "relative_intensity": null, "raman_active": false, "kinetic_energy": "O 44%, Ho 32%, Sr 24%"}, {"frequency_cm-1": 188, "symmetry": "Eu (⊥ c)", "relative_intensity": 21, "raman_active": false, "kinetic_energy": "Sr 54%, Rh 20%, Ho 16%"}, {"frequency_cm-1": 201, "symmetry": "Eg", "relative_intensity": null, "raman_active": true, "kinetic_energy": "Sr 86%"}, {"frequency_cm-1": 212, "symmetry": "A2g", "relative_intensity": null, "raman_active": false, "kinetic_energy": "O 61%, Sr 28%"}, {"frequency_cm-1": 218, "symmetry": "A1g", "relative_intensity": null, "raman_active": true, "kinetic_energy": "O 100%"}, {"frequency_cm-1": 225, "symmetry": "A2u (∥ c)", "relative_intensity": 61, "raman_active": false, "kinetic_energy": "Ho 34%, Rh 33%, O 29%"}, {"frequency_cm-1": 226, "symmetry": "A1u", "relative_intensity": null, "raman_active": false, "kinetic_energy": "Rh 74%, O 22%"}, {"frequency_cm-1": 247, "symmetry": "A2u (∥ c)", "relative_intensity": 4, "raman_active": false, "kinetic_energy": "O 93%"}, {"frequency_cm-1": 262, "symmetry": "Eg", "relative_intensity": null, "raman_active": true, "kinetic_energy": "O 96%"}, {"frequency_cm-1": 287, "symmetry": "A1u", "relative_intensity": null, "raman_active": false, "kinetic_energy": "O 96%"}, {"frequency_cm-1": 308, "symmetry": "Eu (⊥ c)", "relative_intensity": 7, "raman_active": false, "kinetic_energy": "O 88%"}, {"frequency_cm-1": 317, "symmetry": "Eg", "relative_intensity": null, "raman_active": true, "kinetic_energy": "O 91%"}, {"frequency_cm-1": 348, "symmetry": "Eu (⊥ c)", "relative_intensity": 13, "raman_active": false, "kinetic_energy": "O 87%"}, {"frequency_cm-1": 370, "symmetry": "Eg", "relative_intensity": null, "raman_active": true, "kinetic_energy": "O 95%"}, {"frequency_cm-1": 381, "symmetry": "Eu (⊥ c)", "relative_intensity": 0, "raman_active": false, "kinetic_energy": "O 89%"}, {"frequency_cm-1": 387, "symmetry": "Eg", "relative_intensity": null, "raman_active": true, "kinetic_energy": "O 99%"}, {"frequency_cm-1": 388, "symmetry": "A2g", "relative_intensity": null, "raman_active": false, "kinetic_energy": "O 90%"}, {"frequency_cm-1": 400, "symmetry": "A2u (∥ c)", "relative_intensity": 100, "raman_active": false, "kinetic_energy": "O 76%, Rh 22%"}, {"frequency_cm-1": 413, "symmetry": "Eu (⊥ c)", "relative_intensity": 13, "raman_active": false, "kinetic_energy": "O 97%"}, {"frequency_cm-1": 457, "symmetry": "A2u (∥ c)", "relative_intensity": 33, "raman_active": false, "kinetic_energy": "O 83%", "motion": "stretches Rh–O"}, {"frequency_cm-1": 487, "symmetry": "A1u", "relative_intensity": null, "raman_active": false, "kinetic_energy": "O 80%, Rh 20%", "motion": "stretches Rh–O"}, {"frequency_cm-1": 487, "symmetry": "A1g", "relative_intensity": null, "raman_active": true, "kinetic_energy": "O 100%"}, {"frequency_cm-1": 490, "symmetry": "Eu (⊥ c)", "relative_intensity": 99, "raman_active": false, "kinetic_energy": "O 80%, Rh 19%", "motion": "stretches Rh–O"}, {"frequency_cm-1": 521, "symmetry": "Eg", "relative_intensity": null, "raman_active": true, "kinetic_energy": "O 100%", "motion": "stretches Rh–O"}, {"frequency_cm-1": 529, "symmetry": "Eu (⊥ c)", "relative_intensity": 55, "raman_active": false, "kinetic_energy": "O 86%", "motion": "stretches Rh–O"}, {"frequency_cm-1": 539, "symmetry": "A1u", "relative_intensity": null, "raman_active": false, "kinetic_energy": "O 100%"}, {"frequency_cm-1": 540, "symmetry": "Eg", "relative_intensity": null, "raman_active": true, "kinetic_energy": "O 99%", "motion": "stretches Rh–O"}, {"frequency_cm-1": 554, "symmetry": "A2g", "relative_intensity": null, "raman_active": false, "kinetic_energy": "O 100%", "motion": "stretches Rh–O"}, {"frequency_cm-1": 584, "symmetry": "A1g", "relative_intensity": null, "raman_active": true, "kinetic_energy": "O 100%", "motion": "stretches Rh–O"}]}, "structure": {"cell": {"a": 9.77, "c": 11.289}, "sites": [["Sr", "18e", 0.3694, 0, 0.25], ["Ho", "6a", 0, 0, 0.25], ["Rh", "6b", 0, 0, 0], ["O", "36f", 0.022, 0.1782, 0.387]], "relaxed_in": "r²SCAN", "starting_structure": "a calculated one from the Materials Project"}, "ground_state": {"method": "r²SCAN", "program": "our DFT code", "energy_above_hull_meV_per_atom": 0, "magnetic_order_without_4f_moments": "none"}, "notes_on_the_results": {"notes": ["The second strongest line, at 490 cm⁻¹, is 99% as strong as the strongest, so a small error could make them change places.", "The Born charges, as means over directions and each element's atoms, are 2.63 for Sr, 3.51 for Ho, 1.41 for Rh and −2.14 for O. A line's dipole needn't follow from the mean Born charges, since their principal values run from 2.20 to 6.12 for Ho and from −2.89 to −1.48 for O."]}, "run_times": {"this_property": ["Our DFT code, r²SCAN DFPT Γ-point phonons, permittivity and Born charges with their ground state (22 atoms, 54 k-points, 96-point k-mesh for the field's response in a reduced basis): 7.8 min on 16 vCPUs (AMD EPYC)."]}}